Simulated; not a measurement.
{"formula": "KLiSnF6", "space_group": "P-31c", "property": "orbital make-up of the electronic states", "method": {"name": "r²SCAN, with Löwdin's projections of the states", "program": "our DFT code", "known_error": "In our tests on 61 crystals, our DFT code and VASP agreed within 0.05 eV on a centre and 1 point on a share nine times in ten, but another choice of orbitals often changes a share by 10 to 60% of itself, and typically moves a centre by 0.1 eV, or by 0.3 for an early metal's d and 0.7 for a metal's p."}, "notes": ["Our DFT code projects the states on free atoms' orbitals, made orthogonal by Löwdin's method, and our own script averages over energy, so counts and shares are approximate.", "A shell's centre is the mean energy of the middle 80% of its filled states, over all its element's atoms, and its marks are the means around their 10% and 90% points. Its count includes its share of the bonds, so a formally empty shell has one too.", "What a shell has below the lowest energy that is counted, as in the 2s bands of N, O and F, is left out, so its count can be short.", "Energies are from the valence-band top, and states are counted down to −12 eV, or −17 for K 3p and Sn 5s. A shell may have gaps between its marks, so its centre is a mean and needn't be a level. Weight in a distant band can pull a mark far out, and the centre too.", "The shares of the highest filled and the lowest empty state are means over any states that are degenerate with them. Those within 0.3 eV can differ, since a flatter band nearby can outweigh that state.", "These states are calculated without spin–orbit coupling, which would split Sn 5p.", "The remaining notes are on the crystal's structure and ground state.", "The gap of a halide in r²SCAN is typically 25 to 35% too narrow, by our tests."], "caution": "Some of these results are doubtful; see the notes after them.", "values": {"filled_shells": {"K 3p": {"electrons_per_atom": 6.0, "centre_eV": -8.34, "lower_mark_eV": -8.4, "upper_mark_eV": -8.3}, "Sn 5s": {"electrons_per_atom": 0.5, "centre_eV": -4.65, "lower_mark_eV": -4.7, "upper_mark_eV": -4.6}, "Sn 5p": {"electrons_per_atom": 0.7, "centre_eV": -2.43, "lower_mark_eV": -2.6, "upper_mark_eV": -1.7}, "F 2p": {"electrons_per_atom": 5.7, "centre_eV": -0.89, "lower_mark_eV": -2.7, "upper_mark_eV": -0.1}}, "shares_within_0.3_eV_of_the_valence_band_top_percent": {"F 2p": 99, "the rest": 1}, "shares_within_0.3_eV_of_the_conduction_band_bottom_percent": {"Sn 5s": 32, "F 2p": 19, "the rest": 49}, "shares_of_the_highest_filled_state_percent": {"F 2p": 99, "the rest": 1}, "shares_of_the_lowest_empty_state_percent": {"Sn 5s": 29, "F 2p": 17, "the rest": 55}}, "structure": {"cell": {"a": 5.313, "c": 11.498}, "sites": [["K", "2b", 0, 0, 0], ["Li", "2c", "1/3", "2/3", 0.25], ["Sn", "2d", "2/3", "1/3", 0.25], ["F", "12i", 0.0091, 0.3773, 0.6539]], "relaxed_in": "r²SCAN", "starting_structure": "a calculated one from the Alexandria database"}, "ground_state": {"method": "r²SCAN", "program": "our DFT code", "energy_above_hull_meV_per_atom": 14, "magnetic_order": "none"}, "notes_on_the_results": {"notes": ["The highest energy at which K 3p holds most of the states is −8.27 eV, and the next band begins 3.55 eV above that.", "The rest of the states lies in shells that aren't named, such as most elements' outer s, or in no orbital, as between the atoms. At the conduction-band bottom it is so large that the named shells are a poor description. Most metals' empty p shells aren't projected on, so their neighbours' counts and shares take in part of that weight."]}, "run_times": {"this_property": ["Our DFT code, r²SCAN single point with density of states (18 atoms, 108 k-points, 720-point k-mesh for the density of states): 11 s on 16 vCPUs (AMD EPYC)."]}}